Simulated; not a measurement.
{"formula": "Rb2Cu(H2P2O7)2·2H2O", "space_group": "P-1", "property": "relaxed structure and formation energy", "method": {"name": "r²SCAN+U (U = 3 eV on Cu)", "program": "dft", "known_error": "On oxides, oxysalts and halides of mono- and divalent Cu in our tests, each left out of the fit of its elements' energies, it missed measured formation enthalpies by 0.02 eV per atom on average. Its competing phases and elements may have used one too. Put on one zero, their energies agreed within 0.13 meV per atom in nine of ten, but about one magnetic run in fifty ended in another state."}, "notes": ["A learned potential took the relaxation's first steps, and DFT finished it. No distortion of lower symmetry was looked for, except any that an order of spins or orbitals brings, so the crystal may be unstable against one.", "The hull is built from a list of measured and predicted phases of these elements, in the same method. Most of those were relaxed by a learned potential and then loosely by DFT, which in a few left the potential's cell as it was.", "The energies of the metals with a U, and of O₂, F₂ and Cl₂, each have a shift that is fitted to measured formation enthalpies.", "The formation energy leaves out zero-point energy, which matters with so much hydrogen.", "A label such as H1 counts that element's sites, in the structure's order.", "The formation energy is relative to bcc Rb, Cu's fitted energy, H₂ molecules, black P (measured enthalpies usually start from red P or else from white P, which lies higher) and O₂'s fitted energy.", "Our list of phases has no other structure of this formula, so none was compared.", "In our tests on ten oxides and oxychlorides of divalent Cu, the gap in r²SCAN with a U missed measured ones by 0.4 eV on average, and was from 1.0 too narrow to 0.4 too wide.", "r²SCAN+U can choose the wrong magnetic order, or give one to a crystal that really has none."], "caution": "Some of these results are doubtful; see the notes after them.", "values": {"formation_energy_eV_per_atom": -1.881, "energy_above_hull_meV_per_atom": 3, "band_gap_eV": 2.76, "gap_is_direct": false, "least_direct_gap_eV": 2.78, "density_g_per_cm3": 2.74, "volume_Å3_per_atom": 12.17, "magnetic_order": "ferromagnetic", "kind_of_order_is_decided_in_this_method": false, "net_moment_μB_per_formula_unit": 1.0, "dimensions_of_bonding": 3, "is_polar": false, "nearest_neighbours_Å": {"H–O": 0.97, "P–O": 1.5, "Cu–O": 1.97, "Rb–O": 2.94}, "neighbours": {"Rb": "10 O at 2.94 to 3.49 Å [3 more O at 3.93 to 3.99 Å]", "Cu": "6 O (2 at 1.97, 2 at 1.99 and 2 at 2.37 Å) [CuO₆ octahedron, uneven bonds, angles 86 to 94°]", "H1 and H2": "1 O at 0.97 Å, facing 1 O at 1.83 to 1.88 Å (O–H···O 172 to 175°)", "H3": "1 O at 1.03 Å, facing 1 O at 1.50 Å (O–H···O 174°)", "H4": "1 O at 1.02 Å, facing 1 O at 1.49 Å (O–H···O 176°)", "P1 and P2": "4 O at 1.50 to 1.61 Å", "O1": "2 H at 0.97 Å (107° apart), 1 Cu at 2.37 Å and 1 Rb at 2.99 Å", "O2": "2 P at 1.61 Å (127° apart) and 1 Rb at 3.49 Å", "O3": "1 P at 1.51 Å, 1 Cu at 1.97 Å (P–O–Cu 133°) and 2 Rb at 2.99 and 3.19 Å", "O4": "1 P at 1.51 Å, 1 Cu at 1.99 Å (P–O–Cu 130°) and 1 Rb at 3.11 Å", "O5 and O7": "1 H at 1.49 to 1.50 Å (bonded to another atom), 1 P at 1.50 to 1.51 Å and 1 Rb at 3.04 to 3.14 Å", "O6 and O8": "1 H at 1.02 to 1.03 Å, 1 P at 1.56 to 1.57 Å and 1 Rb at 2.94 to 3.02 Å"}, "shortest_distances_of_other_pairs_Å": {"Rb–P": 3.58, "Rb–Cu": 3.8}, "lowest_mixture_of_other_formulas": [{"formula": "RbH5P2O8", "space_group": "C2/c", "share_of_atoms": 0.688, "formation_energy_eV_per_atom": -1.87, "structure_is_from": "the Materials Project"}, {"formula": "RbH2PO4", "space_group": "Fdd2", "share_of_atoms": 0.172, "formation_energy_eV_per_atom": -2.034, "structure_is_from": "the Materials Project"}, {"formula": "Cu3(PO4)2", "space_group": "P-1", "share_of_atoms": 0.14, "formation_energy_eV_per_atom": -1.772, "structure_is_from": "the Materials Project"}], "energy_above_that_mixture_meV_per_atom": 3}, "structure": {"cell": {"a": 6.891, "b": 7.447, "c": 7.807, "alpha": 83.43, "beta": 71.77, "gamma": 84.48}, "sites": [["Rb", "2i", 0.3922, 0.7745, 0.219], ["Cu", "1a", 0, 0, 0], ["H", "2i", 0.115, 0.317, 0.7669], ["H", "2i", 0.1303, 0.1856, 0.6201], ["H", "2i", 0.2467, 0.4566, 0.0305], ["H", "2i", 0.443, 0.2299, 0.3984], ["P", "2i", 0.1711, 0.2303, 0.2366], ["P", "2i", 0.249, 0.6895, 0.756], ["O", "2i", 0.0543, 0.2132, 0.7433], ["O", "2i", 0.0684, 0.7292, 0.6631], ["O", "2i", 0.1958, 0.1139, 0.0843], ["O", "2i", 0.2343, 0.8307, 0.8837], ["O", "2i", 0.2387, 0.4965, 0.8396], ["O", "2i", 0.2629, 0.4171, 0.1562], ["O", "2i", 0.2605, 0.1497, 0.3825], ["O", "2i", 0.4373, 0.7117, 0.5831]], "relaxed_in": "r²SCAN+U (U = 3 eV on Cu)", "before_relaxation": {"source": "a calculated one from the Materials Project", "space_group": "P-1", "cell": {"a": 7.027, "b": 7.609, "c": 7.921, "alpha": 84.99, "beta": 72.95, "gamma": 85.31}, "sites": [["Rb", "2i", 0.3904, 0.7783, 0.2217], ["Cu", "1a", 0, 0, 0], ["H", "2i", 0.111, 0.3175, 0.7752], ["H", "2i", 0.1263, 0.1941, 0.6216], ["H", "2i", 0.2391, 0.4589, 0.0319], ["H", "2i", 0.4456, 0.2357, 0.3902], ["P", "2i", 0.1672, 0.2364, 0.2365], ["P", "2i", 0.2468, 0.6934, 0.7609], ["O", "2i", 0.0515, 0.2163, 0.7451], ["O", "2i", 0.0679, 0.7253, 0.668], ["O", "2i", 0.193, 0.1143, 0.0876], ["O", "2i", 0.2316, 0.8372, 0.887], ["O", "2i", 0.2424, 0.5049, 0.8431], ["O", "2i", 0.2543, 0.4199, 0.157], ["O", "2i", 0.2565, 0.1662, 0.3827], ["O", "2i", 0.4279, 0.7173, 0.5905]]}}, "notes_on_the_results": {"notes": ["The lowest orders that were compared lie within 1 meV per magnetic atom of each other, so in this method the crystal would order only below about 10 K, if at all, unless other pairs of spins couple more strongly.", "The relaxed crystal is itself among the listed phases, one from the Materials Project, and the Materials Project or the COD lists a sample in its space group.", "The magnetic order is undecided, since the lowest states are too close to rank with confidence.", "Occupations of the d shells' natural orbitals, out of 1 for each spin, with U = 3 eV on Cu: Cu, majority 1.00 × 3, 0.99 × 2 and minority 1.00 × 3, 0.99, 0.23.", "The electrons with a U may settle in several states, and this is the lowest that a search found in this cell.", "The band gap is indirect, from Γ to the zone-boundary point k = (0.5, 0, 0.5). Both edges of the gap belong to the minority spin. The least direct gap within one spin lies at the zone-boundary point k = (0.5, 0, 0). Here k is in the reciprocal axes of the conventional cell."]}, "run_times": {"relaxation_and_ground_state": ["The learned potential PET-MAD, first guess at the structure, which DFT may not use (31 atoms): 24 s on 4 vCPUs (AMD EPYC).", "r²SCAN+U single point, 22 runs: from 9 s (31 atoms, 36 k-points, light settings) to 92 s (62 atoms, 70 k-points, spin-polarised) on 16 vCPUs (AMD EPYC), summing to 7.6 min.", "r²SCAN+U search for the lowest filling of the orbitals, 2 runs (31 atoms, 8 k-points, spin-polarised, light settings): 28 to 31 s each on 4 vCPUs (AMD EPYC).", "r²SCAN+U relaxation (31 atoms, 36 k-points, spin-polarised, 9 steps): 42 s on 16 vCPUs (AMD EPYC).", "r²SCAN+U single point with band energies, 2 runs (31 atoms, 140 k-points, spin-polarised): 44 s (bands at 22 k-points) and 58 s (bands at 105 k-points) on 16 vCPUs (AMD EPYC).", "Together these used 2.8 vCPU-hours."]}}